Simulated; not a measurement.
{"series": "Core levels after adsorption of the disubstituted silanes, SiH2X2, on amorphous InGaZnO₄ with 6.9 OH per nm²", "what_changes": "the group X", "about": "These values are gathered from the members' own records, and the series may have further members that aren't given here. A pair of members is compared in the methods that have both. The methods disagree on it if two put it in opposite orders, each by more than any stated margin, and it's otherwise too close to tell if one is within that margin. Signs are counted likewise. A percentage is null where the mean size is within the margin. Agreement between methods doesn't show that they're right.", "quantities": [{"quantity": "Si 2p3/2 binding energy from the clean face's vacuum level, in eV", "methods_and_checks": ["Plane-wave PAW DFT in VASP 6.6.1, as the difference of total energies with and without a core hole, corrected on a surface for the hole's periodic images. Each functional takes the same structure, which r²SCAN+rVV10 in our DFT code relaxed, mostly from a learned potential's proposal. Each element's binding energies are tied to one measured line, so the functionals' agreement on their size shows little, and it's their changes between members that test them. The runs have a frozen core, and on our test molecules r²SCAN's 2p shifts of Al, Si, P and S were on average 6 to 7% larger than all-electron PySCF's, by up to 0.6 eV, and some metals' were off by as large a share or more. A small shift whose initial- and final-state parts nearly cancel can be off by a larger one. A member with unlike atoms of an element gives the sort that its note names. Unless the quantity names an element, that atom can be of another element from one member to the next, as the one that binds comes first. Outside metals each face has its own zero, its vacuum level, so a change of binding energy between faces includes that of their potentials, and spectra wouldn't show it as it stands. Members can differ in their site and coverage, and their own records have the known errors."], "members": [{"member": "SiH2Cl2", "note": "2p3/2 of Si in SiH2Cl2, bonded to 2 H and 2 Cl, and to O of the surface; its sort is unchecked against measurements", "r²SCAN": 107.1, "HSE06": 107.22, "PBEsol": 106.88}, {"member": "SiH2I2", "note": "2p3/2 of Si in SiH2I2, bonded to 2 H and 2 I, and to O of the surface; its own record has a doubt; its sort is unchecked against measurements", "r²SCAN": 107.01, "HSE06": 107.16, "PBEsol": 106.84}, {"member": "SiH2(NEt2)2", "note": "2p3/2 of Si in SiH2(NEt2)2, bonded to 2 H and 2 N, and to O of the surface; its sort is unchecked against measurements", "r²SCAN": 105.29, "HSE06": 105.38, "PBEsol": 105.2}, {"member": "SiH2(NHtBu)2", "note": "2p3/2 of Si in SiH2(NHtBu)2, bonded to 2 H and 2 N, and to O of the surface; its sort is unchecked against measurements", "r²SCAN": 105.47, "HSE06": 105.55, "PBEsol": 105.38}], "agreement": {"margin": 0.1, "all methods": {"on_each_member's_sign": {"agree": 4, "disagree": 0}, "on_each_pair's_order": {"agree": 5, "disagree": 0, "too_close_to_tell": 1}}, "HSE06 against r²SCAN": {"on_each_member's_sign": {"agree": 4, "disagree": 0}, "on_each_pair's_order": {"agree": 5, "disagree": 0, "too_close_to_tell": 1}, "mean_difference": 0.11, "mean_absolute_difference_as_percent_of_the_mean_size": 0.1, "mean_absolute_difference_in_changes_between_members_as_percent_of_their_mean_size": 3.4}, "PBEsol against r²SCAN": {"on_each_member's_sign": {"agree": 4, "disagree": 0}, "on_each_pair's_order": {"agree": 5, "disagree": 0, "too_close_to_tell": 1}, "mean_difference": -0.143, "mean_absolute_difference_as_percent_of_the_mean_size": 0.1, "mean_absolute_difference_in_changes_between_members_as_percent_of_their_mean_size": 6.7}}}, {"quantity": "shift of the named atom's line from the free molecule's, in eV", "methods_and_checks": ["Plane-wave PAW DFT in VASP 6.6.1, as the difference of total energies with and without a core hole, corrected on a surface for the hole's periodic images. Each functional takes the same structure, which r²SCAN+rVV10 in our DFT code relaxed, mostly from a learned potential's proposal. Each element's binding energies are tied to one measured line, so the functionals' agreement on their size shows little, and it's their changes between members that test them. The runs have a frozen core, and on our test molecules r²SCAN's 2p shifts of Al, Si, P and S were on average 6 to 7% larger than all-electron PySCF's, by up to 0.6 eV, and some metals' were off by as large a share or more. A small shift whose initial- and final-state parts nearly cancel can be off by a larger one. A member with unlike atoms of an element gives the sort that its note names. Unless the quantity names an element, that atom can be of another element from one member to the next, as the one that binds comes first. Outside metals each face has its own zero, its vacuum level, so a change of binding energy between faces includes that of their potentials, and spectra wouldn't show it as it stands. Members can differ in their site and coverage, and their own records have the known errors."], "members": [{"member": "SiH2Cl2", "note": "2p3/2 of Si in SiH2Cl2, bonded to 2 H and 2 Cl, and to O of the surface; counted from free SiH2Cl2's Si bonded to 2 H and 2 Cl; its sort is unchecked against measurements", "r²SCAN": -1.74, "HSE06": -1.66, "PBEsol": -1.86}, {"member": "SiH2I2", "note": "2p3/2 of Si in SiH2I2, bonded to 2 H and 2 I, and to O of the surface; counted from free SiH2I2's Si bonded to 2 H and 2 I; its own record has a doubt; its sort is unchecked against measurements", "r²SCAN": -1.01, "HSE06": -0.92, "PBEsol": -1.13}, {"member": "SiH2(NEt2)2", "note": "2p3/2 of Si in SiH2(NEt2)2, bonded to 2 H and 2 N, and to O of the surface; counted from free SiH2(NEt2)2's Si bonded to 2 H and 2 N; its sort is unchecked against measurements", "r²SCAN": -0.83, "HSE06": -0.78, "PBEsol": -0.86}, {"member": "SiH2(NHtBu)2", "note": "2p3/2 of Si in SiH2(NHtBu)2, bonded to 2 H and 2 N, and to O of the surface; counted from free SiH2(NHtBu)2's Si bonded to 2 H and 2 N; its sort is unchecked against measurements", "r²SCAN": -0.8, "HSE06": -0.76, "PBEsol": -0.83}], "agreement": {"margin": 0.1, "all methods": {"on_each_member's_sign": {"agree": 4, "disagree": 0}, "on_each_pair's_order": {"agree": 5, "disagree": 0, "too_close_to_tell": 1}}, "HSE06 against r²SCAN": {"on_each_member's_sign": {"agree": 4, "disagree": 0}, "on_each_pair's_order": {"agree": 5, "disagree": 0, "too_close_to_tell": 1}, "mean_difference": 0.065, "mean_absolute_difference_as_percent_of_the_mean_size": 5.9, "mean_absolute_difference_in_changes_between_members_as_percent_of_their_mean_size": 6.0}, "PBEsol against r²SCAN": {"on_each_member's_sign": {"agree": 4, "disagree": 0}, "on_each_pair's_order": {"agree": 5, "disagree": 0, "too_close_to_tell": 1}, "mean_difference": -0.075, "mean_absolute_difference_as_percent_of_the_mean_size": 6.8, "mean_absolute_difference_in_changes_between_members_as_percent_of_their_mean_size": 12.0}}}, {"quantity": "shift from the substrate's own line, of a surface atom that the species has changed, in eV", "methods_and_checks": ["Plane-wave PAW DFT in VASP 6.6.1, as the difference of total energies with and without a core hole, corrected on a surface for the hole's periodic images. Each functional takes the same structure, which r²SCAN+rVV10 in our DFT code relaxed, mostly from a learned potential's proposal. Each element's binding energies are tied to one measured line, so the functionals' agreement on their size shows little, and it's their changes between members that test them. The runs have a frozen core, and on our test molecules r²SCAN's 2p shifts of Al, Si, P and S were on average 6 to 7% larger than all-electron PySCF's, by up to 0.6 eV, and some metals' were off by as large a share or more. A small shift whose initial- and final-state parts nearly cancel can be off by a larger one. A member with unlike atoms of an element gives the sort that its note names. Unless the quantity names an element, that atom can be of another element from one member to the next, as the one that binds comes first. Outside metals each face has its own zero, its vacuum level, so a change of binding energy between faces includes that of their potentials, and spectra wouldn't show it as it stands. Members can differ in their site and coverage, and their own records have the known errors."], "members": [{"member": "SiH2Cl2", "note": "1s of surface O bonded to H and Ga, and to Si of the species; its sort is unchecked against measurements", "r²SCAN": 3.02, "HSE06": 3.07, "PBEsol": 2.86}, {"member": "SiH2I2", "note": "1s of surface O bonded to H and Ga, and to Si of the species; its own record has a doubt; its sort is unchecked against measurements", "r²SCAN": 3.92, "HSE06": 3.95, "PBEsol": 3.72}, {"member": "SiH2(NEt2)2", "note": "1s of surface O bonded to Zn and Ga, and to Si of the species; its sort is unchecked against measurements", "r²SCAN": 0.87, "HSE06": 0.85, "PBEsol": 0.89}, {"member": "SiH2(NHtBu)2", "note": "1s of surface O bonded to Zn and Ga, and to Si of the species; its sort is unchecked against measurements", "r²SCAN": 0.88, "HSE06": 0.85, "PBEsol": 0.9}], "agreement": {"margin": 0.1, "all methods": {"on_each_member's_sign": {"agree": 4, "disagree": 0}, "on_each_pair's_order": {"agree": 5, "disagree": 0, "too_close_to_tell": 1}}, "HSE06 against r²SCAN": {"on_each_member's_sign": {"agree": 4, "disagree": 0}, "on_each_pair's_order": {"agree": 5, "disagree": 0, "too_close_to_tell": 1}, "mean_difference": 0.0075, "mean_absolute_difference_as_percent_of_the_mean_size": 1.5, "mean_absolute_difference_in_changes_between_members_as_percent_of_their_mean_size": 2.6}, "PBEsol against r²SCAN": {"on_each_member's_sign": {"agree": 4, "disagree": 0}, "on_each_pair's_order": {"agree": 5, "disagree": 0, "too_close_to_tell": 1}, "mean_difference": -0.08, "mean_absolute_difference_as_percent_of_the_mean_size": 4.6, "mean_absolute_difference_in_changes_between_members_as_percent_of_their_mean_size": 7.4}}}, {"quantity": "N 1s binding energy from the clean face's vacuum level, in eV", "methods_and_checks": ["Plane-wave PAW DFT in VASP 6.6.1, as the difference of total energies with and without a core hole, corrected on a surface for the hole's periodic images. Each functional takes the same structure, which r²SCAN+rVV10 in our DFT code relaxed, mostly from a learned potential's proposal. Each element's binding energies are tied to one measured line, so the functionals' agreement on their size shows little, and it's their changes between members that test them. The runs have a frozen core, and on our test molecules r²SCAN's 2p shifts of Al, Si, P and S were on average 6 to 7% larger than all-electron PySCF's, by up to 0.6 eV, and some metals' were off by as large a share or more. A small shift whose initial- and final-state parts nearly cancel can be off by a larger one. A member with unlike atoms of an element gives the sort that its note names. Unless the quantity names an element, that atom can be of another element from one member to the next, as the one that binds comes first. Outside metals each face has its own zero, its vacuum level, so a change of binding energy between faces includes that of their potentials, and spectra wouldn't show it as it stands. Members can differ in their site and coverage, and their own records have the known errors."], "members": [{"member": "SiH2(NEt2)2", "note": "1s of N in SiH2(NEt2)2, bonded to 2 C and Si, and to Ga of the surface; its sort is unchecked against measurements", "r²SCAN": 403.55, "HSE06": 403.65, "PBEsol": 403.68}, {"member": "SiH2(NHtBu)2", "note": "1s of N in SiH2(NHtBu)2, bonded to H, C and Si, and to Ga of the surface; its sort is unchecked against measurements", "r²SCAN": 403.64, "HSE06": 403.72, "PBEsol": 403.71}], "agreement": {"margin": 0.1, "all methods": {"on_each_member's_sign": {"agree": 2, "disagree": 0}, "on_each_pair's_order": {"agree": 0, "disagree": 0, "too_close_to_tell": 1}}, "HSE06 against r²SCAN": {"on_each_member's_sign": {"agree": 2, "disagree": 0}, "on_each_pair's_order": {"agree": 0, "disagree": 0, "too_close_to_tell": 1}, "mean_difference": 0.09, "mean_absolute_difference_as_percent_of_the_mean_size": 0.0, "mean_absolute_difference_in_changes_between_members_as_percent_of_their_mean_size": null}, "PBEsol against r²SCAN": {"on_each_member's_sign": {"agree": 2, "disagree": 0}, "on_each_pair's_order": {"agree": 0, "disagree": 0, "too_close_to_tell": 1}, "mean_difference": 0.1, "mean_absolute_difference_as_percent_of_the_mean_size": 0.0, "mean_absolute_difference_in_changes_between_members_as_percent_of_their_mean_size": null}}}, {"quantity": "C 1s binding energy from the clean face's vacuum level, in eV", "methods_and_checks": ["Plane-wave PAW DFT in VASP 6.6.1, as the difference of total energies with and without a core hole, corrected on a surface for the hole's periodic images. Each functional takes the same structure, which r²SCAN+rVV10 in our DFT code relaxed, mostly from a learned potential's proposal. Each element's binding energies are tied to one measured line, so the functionals' agreement on their size shows little, and it's their changes between members that test them. The runs have a frozen core, and on our test molecules r²SCAN's 2p shifts of Al, Si, P and S were on average 6 to 7% larger than all-electron PySCF's, by up to 0.6 eV, and some metals' were off by as large a share or more. A small shift whose initial- and final-state parts nearly cancel can be off by a larger one. A member with unlike atoms of an element gives the sort that its note names. Unless the quantity names an element, that atom can be of another element from one member to the next, as the one that binds comes first. Outside metals each face has its own zero, its vacuum level, so a change of binding energy between faces includes that of their potentials, and spectra wouldn't show it as it stands. Members can differ in their site and coverage, and their own records have the known errors."], "members": [{"member": "SiH2(NEt2)2", "note": "1s of C in SiH2(NEt2)2, bonded to 2 H, N and C; the mean of 2 at 290.22 and 2 at 290.32 in r²SCAN; its sort is unchecked against measurements", "r²SCAN": 290.27, "HSE06": 290.32, "PBEsol": 290.26}, {"member": "SiH2(NHtBu)2", "note": "1s of C in SiH2(NHtBu)2, bonded to N and 3 C; the mean of 1 at 290.53 and 1 at 290.96 in r²SCAN; its sort is unchecked against measurements", "r²SCAN": 290.74, "HSE06": 290.83, "PBEsol": 290.82}], "agreement": {"margin": 0.1, "all methods": {"on_each_member's_sign": {"agree": 2, "disagree": 0}, "on_each_pair's_order": {"agree": 1, "disagree": 0}}, "HSE06 against r²SCAN": {"on_each_member's_sign": {"agree": 2, "disagree": 0}, "on_each_pair's_order": {"agree": 1, "disagree": 0}, "mean_difference": 0.07, "mean_absolute_difference_as_percent_of_the_mean_size": 0.0, "mean_absolute_difference_in_changes_between_members_as_percent_of_their_mean_size": 8.5}, "PBEsol against r²SCAN": {"on_each_member's_sign": {"agree": 2, "disagree": 0}, "on_each_pair's_order": {"agree": 1, "disagree": 0}, "mean_difference": 0.035, "mean_absolute_difference_as_percent_of_the_mean_size": 0.0, "mean_absolute_difference_in_changes_between_members_as_percent_of_their_mean_size": 19.1}}}]}